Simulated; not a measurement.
{"formula": "TlAgTcCl6", "space_group": "P-31c", "property": "orbital make-up of the electronic states", "method": {"name": "r²SCAN+rVV10, with Löwdin's projections of the states", "program": "our DFT code", "known_error": "In our tests on 61 crystals, our DFT code and VASP agreed within 0.05 eV on a centre and 1 point on a share nine times in ten, but another choice of orbitals often changes a share by 10 to 60% of itself, and typically moves a centre by 0.1 eV, or by 0.3 for an early metal's d and 0.7 for a metal's p."}, "notes": ["Our DFT code projects the states on free atoms' orbitals, made orthogonal by Löwdin's method, and our own script averages over energy, so counts and shares are approximate.", "A shell's centre is the mean energy of the middle 80% of its filled states, over all its element's atoms, and its marks are the means around their 10% and 90% points. Its count includes its share of the bonds, so a formally empty shell has one too.", "Energies are from the valence-band top, and states are counted down to −12 eV, or −17 for Tl 6s, Tl 6p and Cl 3p. A shell may have gaps between its marks, so its centre is a mean and needn't be a level. Weight in a distant band can pull a mark far out, and the centre too.", "The shares of the highest filled and the lowest empty state are means over any states that are degenerate with them. Those within 0.3 eV can differ, since a flatter band nearby can outweigh that state.", "The rest of the states lies in shells that aren't named, such as most elements' outer s, or in no orbital, as between the atoms. Most metals' empty p shells aren't projected on, so their neighbours' counts and shares take in part of that weight.", "These states are calculated without spin–orbit coupling, which would split Tl 6p.", "The remaining notes are on the crystal's structure and ground state.", "Without a U, the gap in r²SCAN+rVV10 of a compound with moments on an open d shell can be several times too narrow.", "r²SCAN+rVV10 can choose the wrong magnetic order, or give one to a crystal that really has none."], "values": {"filled_shells": {"Tl 6s": {"electrons_per_atom": 1.9, "centre_eV": -3.4, "lower_mark_eV": -5.5, "upper_mark_eV": -0.7}, "Tl 6p": {"electrons_per_atom": 0.7, "centre_eV": null, "lower_mark_eV": null, "upper_mark_eV": -1.2}, "Ag 4d": {"electrons_per_atom": 9.9, "centre_eV": -1.61, "lower_mark_eV": -3.3, "upper_mark_eV": -0.2}, "Tc 4d": {"electrons_per_atom": 5.1, "centre_eV": -3.35, "lower_mark_eV": -5.0, "upper_mark_eV": -0.7}, "Cl 3p": {"electrons_per_atom": 5.4, "centre_eV": -2.86, "lower_mark_eV": -4.8, "upper_mark_eV": -0.9}}, "shares_within_0.3_eV_of_the_valence_band_top_percent": {"Cl 3p": 47, "Ag 4d": 43, "Tc 4d": 5, "Tl 6s": 3, "Tl 6p": 1, "the rest": 1}, "shares_within_0.3_eV_of_the_conduction_band_bottom_percent": {"Tc 4d": 75, "Cl 3p": 18, "Tl 6p": 2, "Ag 4d": 1, "the rest": 3}, "shares_of_the_highest_filled_state_percent": {"Cl 3p": 54, "Ag 4d": 36, "Tl 6s": 9, "the rest": 1}, "shares_of_the_lowest_empty_state_percent": {"Tc 4d": 78, "Cl 3p": 14, "Tl 6p": 3, "Ag 4d": 1, "the rest": 4}}, "structure": {"cell": {"a": 6.785, "c": 12.601}, "sites": [["Tl", "2b", 0, 0, 0], ["Ag", "2c", "1/3", "2/3", 0.25], ["Tc", "2d", "2/3", "1/3", 0.25], ["Cl", "12i", 0.0406, 0.3934, 0.641]], "relaxed_in": "r²SCAN+rVV10", "starting_structure": "a calculated one from the Alexandria database"}, "ground_state": {"method": "r²SCAN+rVV10", "program": "our DFT code", "energy_above_hull_meV_per_atom": 65, "magnetic_order": "antiferromagnetic"}, "notes_on_the_results": {"notes": ["Part of Tl 6p lies far down, among the s bands, which pull its lower mark down to −15.1 eV, and can pull its centre too, which comes out at −6.06 eV, so neither is given as a value."]}, "run_times": {"this_property": ["Our DFT code, r²SCAN+rVV10 single point with density of states (36 atoms, 36 k-points, 200-point k-mesh for the density of states, spin-polarised): 4.8 min on 16 vCPUs (Intel Xeon)."]}}